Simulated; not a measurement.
{"material": "ZnO with La on 4.17% of the cation sites and compensating vacancies on 2.08% of the cation sites, stress-free", "series": ["ZnO with 2 X on cation sites and 1 cation vacancy, in a cell of 48 formula units, stress-free: the element X changes", "ZnO with 2n La on cation sites and n cation vacancies, in a cell of 48 formula units, stress-free: the number n changes"], "method": "Plane-wave PAW DFT in our DFT code, with static nuclei, in a neutral periodic cell of 48 formula units, Zn45La2O48. Structures were searched with the learned potential PET-MAD, which also proposed the steps, and relaxed on r²SCAN+rVV10's forces at the k-point (¼, ¼, ¼). Values in r²SCAN, PBEsol and LDA are each relaxed again in that functional, on its own lattice, and HSE06's are single points on the r²SCAN+rVV10 structures. Energies, gaps and charges are taken on four k-points that include Γ, after a search for lower electronic states, which also tries spin in the main method, and in the others if the gap is narrow. A gap is between the last filled and the first empty level there, a defect's included. The smooth cutoff is centred at 570 eV, or 510 eV in HSE06. The cell's size and c/a are free, and it keeps its hexagonal shape. The cations are in one fixed quasi-random arrangement. Coordinations are Hoppe's effective ones, with their weighted bond lengths. The dopants' and vacancies' sites aren't searched again in the reversed state, so it can differ in energy. Uniform reversal is a climbing elastic band on which the columns of atoms along c are held in step. The atoms are otherwise free. A barrier is its top over the starting state. That top wasn't tested for a second unstable direction, so a lower way may lie beside it. The polarisation is half the charge that a reversal moves along c, by Berry phases. Those phases, and the images' and the reversed state's energies, are at (¼, ¼, ¼). The steepest slope is the field along c at which the band's own path would run downhill throughout. Nothing is relaxed in a field, so it only estimates the intrinsic coercive field. Real films switch by nuclei and moving walls, at lower fields. The free path holds no atoms, and its barrier depends on the cell's size. It was searched with PET-MAD, on which its way between the saddles rests. The other methods have only the saddle that is highest in the main one.", "known_errors": ["The checks against measurements give mean differences, for r²SCAN+rVV10 unless another method is named. Our marks were set beforehand. A value's is in brackets, and changes between compositions or stresses have to be within 50% of their size, with 80% going the right way.", "The polarisation, against the remanent one of AlScN, AlBN, AlYN, AlGdN, GaScN and ZnMgO films: 7% off on 15 values (mark 10%); the changes are 37% off; 6 of 6 go the right way. This met our marks.", "The steepest slope of a uniform reversal's energy against its polarisation, in stress-free cells, against alloy films' coercive fields: 4.0 times as large on 9 values (mark 50%). This missed our marks. In clamped AlScN it's 6 times. Films switch by nuclei and moving walls.", "That slope's relative changes, against those of coercive fields: the changes are 39% off; 12 of 14 go the right way. This met our marks.", "Barriers have no measured values. Other dopants weren't checked, nor the effects of vacancies.", "VASP's r²SCAN+rVV10 differs by 1% on 6 barriers (of 228 meV per formula unit on average).", "In undoped crystals, on 24 barriers (of 409 meV per formula unit on average), the differences from the RPA are 3% for r²SCAN+rVV10, 4% for r²SCAN, 8% for PBEsol, 4% for LDA and 2% for HSE06.", "The free path is searched twice, the second time harder, and the lower sound one is kept. ", "Our DFT code warns that the Berry phases' mesh is coarse, but 2×2×4 k-points changed 7 polarisations by 0.2% at most.", "Another quasi-random arrangement of the dopants changed 12 uniform barriers by 4% on average, and 19 meV per formula unit at most."], "starting_state": {"r²SCAN+rVV10": {"a_A": 3.236, "c_A": 5.235, "c_over_a": 1.618, "mean_u": 0.3784, "least_and_most_buckling_of_a_column_A": [0.45, 0.76], "volume_per_cation_site_A3": 23.74, "by_element": {"Zn": {"coordination": 4.0, "bond_A": 1.97, "bader_charge_e": 1.28}, "La": {"coordination": 4.5, "bond_A": 2.347, "bader_charge_e": 2.09}, "O": {"coordination": 3.8, "bond_A": 1.974, "bader_charge_e": -1.29}}}, "gap_eV": {"r²SCAN+rVV10": 1.42, "HSE06": 2.74}}, "uniform_reversal": {"by the layered hexagonal structure": {"motion": "Each buckled layer flattens, and buckles the other way.", "barrier_meV_per_formula_unit": {"r²SCAN+rVV10": 116.4, "r²SCAN": 126.6, "PBEsol": 126.3, "LDA": 129.4, "HSE06": 138.2}, "polarisation_uC_per_cm2": {"r²SCAN+rVV10": 84.9, "r²SCAN": 84.4, "PBEsol": 85.3, "LDA": 87.7}, "steepest_slope_as_a_field_there_and_back_MV_per_cm": {"r²SCAN+rVV10": [17.6, 19.1], "r²SCAN": [18.9, 20.2], "PBEsol": [19.0, 19.6], "LDA": [19.2, 20.7]}, "reversed_state's_energy_meV_per_formula_unit": {"r²SCAN+rVV10": 0.2, "r²SCAN": -0.2, "PBEsol": 0.0, "LDA": 0.3}, "r²SCAN+rVV10": {"anions'_mean_travel_against_the_cations_A": 1.26, "effective_charge_of_an_anion_over_that_travel_e": -2.0, "images": {"charge_switched_uC_per_cm2": [0.0, 6.1, 13.9, 24.5, 39.3, 60.9, 91.8, 113.4, 131.7, 145.8, 156.2, 163.9, 169.8], "energy_meV_per_formula_unit": [0.0, 6.8, 25.5, 52.3, 82.1, 106.8, 116.7, 109.1, 86.3, 55.7, 26.9, 7.0, 0.2], "largest_force_left_eV_per_A": 0.05}}, "top": {"r²SCAN+rVV10": {"a_A": 3.43, "c_A": 4.484, "c_over_a": 1.307, "mean_u": 0.5068, "least_and_most_buckling_of_a_column_A": [-0.08, 0.01], "volume_per_cation_site_A3": 22.85, "by_element": {"Zn": {"coordination": 4.3, "bond_A": 2.019, "bader_charge_e": 1.3}, "La": {"coordination": 4.8, "bond_A": 2.349, "bader_charge_e": 2.06}, "O": {"coordination": 4.1, "bond_A": 2.023, "bader_charge_e": -1.31}}}, "gap_eV": {"r²SCAN+rVV10": 1.47, "HSE06": 2.71}}}}, "lowest_free_path_found": {"search": "PET-MAD relaxed 10 paths, towards 1 reversed state. The one that was kept, by its r²SCAN+rVV10 top, began as the route by the layered hexagonal structure, taken by single columns. It has 18 high summits in PET-MAD, of which r²SCAN+rVV10 refined 2.", "barrier_meV_per_formula_unit": {"r²SCAN+rVV10": 54.2, "r²SCAN": 49.1, "PBEsol": 47.7, "LDA": 54.1, "HSE06": 42.8}, "r²SCAN+rVV10": {"barrier_eV_per_cell": 2.6, "barrier_over_the_lowest_uniform_one": 0.47, "columns_at_the_top": {"under a fifth of the way": 8, "on their way": 1, "over four fifths of the way": 15}}, "top": {"r²SCAN+rVV10": {"a_A": 3.259, "c_A": 5.271, "c_over_a": 1.617, "mean_u": 0.5303, "least_and_most_buckling_of_a_column_A": [-0.67, 0.78], "volume_per_cation_site_A3": 24.24, "by_element": {"Zn": {"coordination": 3.9, "bond_A": 1.966, "bader_charge_e": 1.28}, "La": {"coordination": 4.7, "bond_A": 2.369, "bader_charge_e": 2.11}, "O": {"coordination": 3.8, "bond_A": 1.969, "bader_charge_e": -1.29}}}, "gap_eV": {"r²SCAN+rVV10": 1.43, "HSE06": 2.76}}}, "changes": {"from": "ZnO, stress-free", "the barrier to uniform reversal by the layered hexagonal structure, in meV per formula unit": {"r²SCAN+rVV10": 8.8, "r²SCAN": 7.8, "PBEsol": 4.6, "LDA": 5.0, "HSE06": 7.0, "methods_agree_on_the_sign": "yes"}, "the barrier on the lowest free path found, in meV per formula unit": {"r²SCAN+rVV10": -12.7, "r²SCAN": -12.8, "PBEsol": -12.1, "LDA": -13.1, "HSE06": -12.9, "methods_agree_on_the_sign": "yes"}, "the polarisation that reverses by the layered hexagonal structure, in μC/cm²": {"r²SCAN+rVV10": -0.5, "r²SCAN": -0.5, "PBEsol": -0.3, "LDA": -0.6, "methods_agree_on_the_sign": "too close to tell"}}, "r²SCAN+rVV10_structure_at_the_top_by_the_layered_hexagonal_structure": {"cell_A": [[10.291, 0.0, 0.0], [0.0, 11.883, 0.0], [0.0, 0.0, 8.968]], "fractional_positions": {"Zn": "0.0069 0.0076 0.9666; 0.1765 0.2505 0.9656; 0.0066 0.1754 0.2143; 0.1669 0.4186 0.2186; 0.0111 0.0106 0.4667; 0.1749 0.2537 0.4677; 0.0062 0.1742 0.7197; 0.1668 0.4160 0.7167; 0.0001 0.5000 0.9688; 0.1534 0.7502 0.9632; 0.9848 0.6663 0.2145; 0.1651 0.9180 0.2095; 0.9974 0.4968 0.4696; 0.1343 0.7396 0.4680; 0.9871 0.6650 0.7240; 0.1675 0.9174 0.7192; 0.3365 0.9987 0.9651; 0.4947 0.2481 0.9652; 0.3328 0.1587 0.2349; 0.4933 0.4111 0.2167; 0.4988 0.2508 0.4676; 0.3364 0.1529 0.6962; 0.4945 0.4141 0.7206; 0.3307 0.5009 0.9649; 0.4802 0.7557 0.9574; 0.3078 0.6671 0.2129; 0.5147 0.9375 0.1864; 0.3319 0.5063 0.4693; 0.3238 0.6677 0.7127; 0.5281 0.9191 0.7309; 0.6849 0.0132 0.9637; 0.8379 0.2559 0.9673; 0.6696 0.1777 0.2143; 0.8321 0.4182 0.2171; 0.6875 0.0120 0.4642; 0.8395 0.2503 0.4682; 0.6693 0.1767 0.7181; 0.8318 0.4198 0.7233; 0.6610 0.5020 0.9671; 0.8214 0.7550 0.9628; 0.8456 0.9261 0.2183; 0.6676 0.4878 0.4822; 0.8270 0.7618 0.4864; 0.6508 0.6697 0.7130; 0.8455 0.9237 0.7182", "La": "0.3728 0.8733 0.4626; 0.6309 0.6837 0.2546", "O": "0.0085 0.0100 0.2144; 0.1739 0.2533 0.2193; 0.0067 0.1729 0.4716; 0.1657 0.4198 0.4696; 0.0094 0.0082 0.7265; 0.1760 0.2501 0.7214; 0.0042 0.1740 0.9697; 0.1662 0.4174 0.9726; 0.9986 0.5017 0.2210; 0.1473 0.7529 0.2165; 0.9777 0.6596 0.4764; 0.1493 0.9041 0.4702; 0.0002 0.4991 0.7245; 0.1555 0.7500 0.7224; 0.9866 0.6669 0.9697; 0.1707 0.9170 0.9664; 0.3371 0.9947 0.2179; 0.4975 0.2469 0.2200; 0.3361 0.1684 0.4691; 0.4965 0.4181 0.4728; 0.3472 0.9847 0.7069; 0.4980 0.2480 0.7202; 0.3348 0.1610 0.9682; 0.4936 0.4159 0.9719; 0.3337 0.5047 0.2238; 0.4462 0.7810 0.2039; 0.3110 0.6729 0.4677; 0.5809 0.8846 0.4594; 0.3315 0.5021 0.7165; 0.4861 0.7570 0.7294; 0.3189 0.6650 0.9670; 0.5125 0.9259 0.9631; 0.6796 0.0114 0.2096; 0.8387 0.2531 0.2210; 0.6704 0.1732 0.4697; 0.8343 0.4135 0.4745; 0.6817 0.0109 0.7255; 0.8381 0.2539 0.7220; 0.6692 0.1777 0.9697; 0.8309 0.4217 0.9735; 0.6611 0.4895 0.2217; 0.8332 0.7632 0.2250; 0.6843 0.6505 0.4955; 0.8507 0.9249 0.4736; 0.6614 0.4979 0.7326; 0.8249 0.7574 0.7282; 0.6521 0.6721 0.9720; 0.8423 0.9206 0.9710"}}, "run_times": ["one route's r²SCAN+rVV10 relaxations and elastic bands in our DFT code, with starts and steps from PET-MAD (95 atoms): 890 s on 8 vCPUs (AMD EPYC 9755).", "a search for paths with PET-MAD, and its r²SCAN+rVV10 saddles in our DFT code, 2 runs (95 atoms): 2,912 to 6,587 s each on 16 vCPUs (AMD EPYC 9755).", "r²SCAN+rVV10 single points in our DFT code, with a search for lower electronic states and Bader charges (95 atoms): 800 s on 8 vCPUs (AMD EPYC 9755).", "the phases, bands and saddle relaxed again in r²SCAN, in our DFT code, with steps from PET-MAD (95 atoms): 859 s on 8 vCPUs (AMD EPYC 9755).", "r²SCAN single points in our DFT code, with a search for lower electronic states (95 atoms): 141 s on 8 vCPUs (AMD EPYC 9755).", "the phases, bands and saddle relaxed again in PBEsol, in our DFT code, with steps from PET-MAD (95 atoms): 586 s on 8 vCPUs (AMD EPYC 9755).", "PBEsol single points in our DFT code, with a search for lower electronic states (95 atoms): 136 s on 8 vCPUs (AMD EPYC 9755).", "the phases, bands and saddle relaxed again in LDA, in our DFT code, with steps from PET-MAD (95 atoms): 533 s on 8 vCPUs (AMD EPYC 9755).", "LDA single points in our DFT code, with a search for lower electronic states (95 atoms): 119 s on 8 vCPUs (AMD EPYC 9755).", "HSE06 single points in our DFT code, with a search for lower electronic states (95 atoms): 46 s on one H100.", "r²SCAN+rVV10 single points in our DFT code, with a search for lower electronic states and Berry phases (95 atoms): 262 s on 8 vCPUs (AMD EPYC 9755).", "r²SCAN single points in our DFT code, with a search for lower electronic states and Berry phases (95 atoms): 213 s on 8 vCPUs (AMD EPYC 9755).", "PBEsol single points in our DFT code, with a search for lower electronic states and Berry phases (95 atoms): 195 s on 8 vCPUs (AMD EPYC 9755).", "LDA single points in our DFT code, with a search for lower electronic states and Berry phases (95 atoms): 168 s on 8 vCPUs (AMD EPYC 9755)."]}